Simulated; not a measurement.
{"formula": "La3AlO", "space_group": "Pm-3m", "property": "phonon spectrum", "method": {"name": "harmonic phonons by finite displacements in r²SCAN+rVV10", "program": "The DFT code for the forces and phonopy 4.13 for the interpolation, with our own scripts for the force constants and sums", "known_error": "In our tests on crystals that r²SCAN makes metals without moments, the entropy at 298 K was typically 2% from the measured one and at worst 13% too low (13 crystals), the highest optical frequency at Γ, without any longitudinal shift, typically 4% and at worst 14% (14), and the zone's boundary wasn't tested."}, "notes": ["The force constants are from frozen waves at 5 distinct wavevectors, on a superlattice that is at least 14 Å across.", "The electrons are smeared by 0.15 eV, which weakens any anomaly that comes from the Fermi surface.", "The sums over the modes are given whether or not the crystal survives to each temperature, and leave out anharmonicity, thermal expansion and the electrons' part.", "The k-points can move a metal's low modes far: in our tests a denser mesh raised one by half in one metal, and made a large imaginary one real in another.", "An instability that the Fermi surface causes between the calculated wavevectors could be missed, as could a weak one to a uniform strain.", "The Debye temperature is that of a Debye spectrum with the same mean frequency, and can lie far from the usual one, which rests on the sound waves.", "The dispersion's lines are in the reciprocal axes of the conventional cell, and run from Γ up to the wave that doubles the primitive cell. A point with * is interpolated, which is least sure for the lowest branches, and can make a real mode imaginary."], "structure": {"cell": {"a": 5.018}, "sites": [["La", "3c", 0, 0.5, 0.5], ["Al", "1a", 0, 0, 0], ["O", "1b", 0.5, 0.5, 0.5]], "relaxed_in": "r²SCAN+rVV10", "starting_structure": "a calculated one from the Materials Project"}, "values": {"has_imaginary_modes": false, "highest_frequency_cm-1": 383, "optical_frequencies_at_gamma_cm-1": [91, 91, 91, 130, 130, 130, 147, 147, 147, 361, 361, 361], "frequencies_at_zone_boundary_cm-1": {"M": [47, 78, 78, 85, 85, 99, 109, 110, 162, 180, 180, 181, 322, 366, 366], "R": [49, 49, 49, 99, 99, 99, 115, 115, 176, 176, 176, 179, 351, 351, 351], "X": [62, 62, 73, 80, 80, 87, 122, 122, 132, 167, 167, 194, 339, 339, 383]}, "dispersion_cm-1": {"(ζ, 0, 0)": {"ζ = 0": [0, 0, 0, 91, 91, 91, 130, 130, 130, 147, 147, 147, 361, 361, 361], "ζ = 1/8*": [21, 21, 37, 89, 91, 91, 129, 129, 130, 150, 150, 155, 358, 358, 365], "ζ = 1/4*": [39, 39, 67, 83, 89, 89, 126, 126, 130, 158, 158, 172, 351, 351, 373], "ζ = 3/8*": [54, 54, 76, 83, 84, 84, 123, 123, 131, 165, 165, 188, 343, 343, 380], "ζ = 1/2": [62, 62, 73, 80, 80, 87, 122, 122, 132, 167, 167, 194, 339, 339, 383]}, "(ζ, ζ, 0)": {"ζ = 0": [0, 0, 0, 91, 91, 91, 130, 130, 130, 147, 147, 147, 361, 361, 361], "ζ = 1/8*": [29, 31, 50, 86, 91, 91, 126, 128, 132, 153, 153, 161, 356, 362, 363], "ζ = 1/4*": [54, 54, 75, 77, 90, 95, 117, 121, 141, 166, 167, 181, 343, 364, 366], "ζ = 3/8*": [52, 74, 76, 79, 87, 106, 109, 110, 155, 176, 177, 184, 328, 366, 367], "ζ = 1/2": [47, 78, 78, 85, 85, 99, 109, 110, 162, 180, 180, 181, 322, 366, 366]}, "(ζ, ζ, ζ)": {"ζ = 0": [0, 0, 0, 91, 91, 91, 130, 130, 130, 147, 147, 147, 361, 361, 361], "ζ = 1/8*": [37, 37, 59, 85, 90, 90, 125, 125, 135, 155, 155, 167, 359, 360, 360], "ζ = 1/4": [60, 60, 72, 91, 91, 91, 116, 116, 152, 169, 169, 190, 356, 358, 358], "ζ = 3/8*": [55, 55, 57, 99, 99, 99, 113, 113, 171, 174, 174, 185, 353, 353, 353], "ζ = 1/2": [49, 49, 49, 99, 99, 99, 115, 115, 176, 176, 176, 179, 351, 351, 351]}}, "density_of_states": {"bin_width_cm-1": 20, "percent_of_modes": [0, 1, 8, 14, 15, 13, 4, 5, 14, 6, 0, 0, 0, 0, 0, 0, 3, 10, 7, 0]}, "mean_frequency_cm-1": 162, "mean_frequency_by_element_cm-1": {"La": 97, "Al": 173, "O": 345}, "debye_temperature_of_the_mean_frequency_K": 310, "widest_gap_cm-1": 128, "branch_groups": [{"branches": 12, "range_cm-1": [0, 194], "kinetic_energy_percent": {"La": 74, "Al": 25}}, {"branches": 3, "range_cm-1": [322, 383], "kinetic_energy_percent": {"O": 96}}], "zero_point_energy_meV_per_atom": 30.1, "vibrational_free_energy_meV_per_atom": {"50 K": 29, "100 K": 24, "200 K": 2, "298 K": -31, "600 K": -176, "1000 K": -426}, "vibrational_entropy_J_per_K_mol_atoms": {"50 K": 5.2, "100 K": 14.3, "200 K": 27.8, "298 K": 36.8, "600 K": 53.6, "1000 K": 66.2}, "isochoric_heat_capacity_J_per_K_mol_atoms": {"50 K": 9.5, "100 K": 16.6, "200 K": 21.7, "298 K": 23.3, "600 K": 24.5, "1000 K": 24.8}, "isochoric_specific_heat_at_298_K_J_per_g_K": 0.254, "mean_on_site_force_constant_N_per_m": {"La": 91, "Al": 48, "O": 115}, "rms_displacement_along_one_axis_at_298_K_Å": {"La": 0.093, "Al": 0.104, "O": 0.085}, "rms_displacement_along_one_axis_at_0_K_Å": {"La": 0.038, "Al": 0.061, "O": 0.058}}, "ground_state": {"method": "r²SCAN+rVV10", "program": "dft", "energy_above_hull_meV_per_atom": 0, "magnetic_order": "none"}, "notes_on_the_results": {"notes": ["The zone's boundary is listed only where a wave doubles the cell. The softest mode there has 100% of its kinetic energy on La. La moves furthest."]}, "run_times": {"this_property": ["r²SCAN+rVV10 single point, 10 runs: from 6 s (5 atoms, 1,024 k-points) to 4.7 min (10 atoms, 512 k-points) on 4 vCPUs, summing to 23 min.", "r²SCAN+rVV10 single point (20 atoms, 256 k-points): 6 s on one H100 GPU.", "r²SCAN+rVV10 single point (20 atoms, 256 k-points): 82 s on 16 vCPUs (AMD EPYC).", "phonopy, phonon spectrum and thermal properties from given force constants (5 atoms): 2 s on 4 vCPUs (Intel Xeon).", "phonopy, phonon density of states from given force constants (5 atoms): 1 s on 4 vCPUs (Intel Xeon).", "phonopy, phonon dispersion from given force constants (5 atoms): 2 s on 4 vCPUs (Intel Xeon).", "Together these used 1.9 vCPU-hours and 6 s of an H100."]}}